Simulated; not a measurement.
{"property": "how strain changes a point defect's energies", "host": "orthorhombic NiSi", "formula": "NiSi", "defect": "Ag on a site of Ni", "symbol": "Ag_Ni", "method": "Plane-wave PAW DFT, in a supercell of 96 sites with 4×4×4 k-points, Methfessel–Paxton smearing of 0.2 eV and the defect's own symmetry, at 0 K and without vibrations, dispersion or spin–orbit coupling. It started on that site and was rattled and relaxed, and no other site was searched. PBEsol relaxed the atoms to 0.005 eV/Å without strain, and to 0.01 at each strain of the series. r²SCAN and RPBE each moved the atoms again, without strain. Each method has its own lattice and elastic constants, and its cutoff's middle is 390 eV in PBEsol, 570 eV in r²SCAN and 390 eV in RPBE. Each relaxed cell was searched for lower electronic states of that symmetry. A strained one starts from the unstrained structure and magnetic order, so another form may come lower under strain. Dipoles come from the stress less the perfect supercell's, averaged over the defect's own symmetry.", "known_error": "On about 4×4×4 k-points the main method (PBEsol, or RPBE in Fe, Co and Ni) missed 63 measured volumes of solutes and vacancies in elemental metals by just over 25% of their mean size on average, with every clear sign right, which narrowly fails a mark that was set beforehand. It was worst in iron and for both vacancies that were checked, whose contractions came out about twice the measured ones. No compound was checked. The series' departures from straight lines depend on the k-mesh, and are unsure.", "definitions": "Strain and stress are positive in tension. The conventional cell's a lies along x and its b in the plane of x and y, and tensors are listed as xx, yy, zz, yz, xz and xy. The elastic dipole is minus the formation energy's slope in the strain, with the atoms' chemical potentials fixed. The relaxation volume is that energy's slope in the pressure, where 1 Å³ is 6.24 meV/GPa. It's the crystal's change of volume at a fixed number of sites. An atom's listed neighbours are only its nearest, and may leave out bonds that are over about a tenth longer. Under biaxial strain the crystal is a film on the named plane with a free face, and under uniaxial stress a bar along the named direction with free sides, both by linear elasticity.", "notes": ["In this host the slopes under biaxial strain or uniaxial stress depend on the k-mesh, and are rough. In four repeats on a finer k-mesh in this host, a slope under biaxial strain or uniaxial stress moved by 12 to 43% of its record's largest."], "host_crystal": {"space_group": "Pnma", "a_b_c_Å": {"PBEsol": [5.099, 3.359, 5.511], "r²SCAN": [5.111, 3.345, 5.568], "RPBE": [5.213, 3.378, 5.667]}, "volume_per_atom_Å3": {"PBEsol": 11.8, "r²SCAN": 11.9, "RPBE": 12.48}, "bulk_modulus_GPa": {"PBEsol": 182, "r²SCAN": 179, "RPBE": 156}, "elastic_constants_in_PBEsol_GPa": {"C11": 294, "C12": 178, "C13": 100, "C22": 244, "C23": 165, "C33": 246, "C44": 119, "C55": 142, "C66": 141}}, "structure_in_PBEsol": {"point_group_within_0.04_Å": "m", "in_words": "One Ag has 6 Si at 2.41 to 2.57 Å and 2 Ni at 2.65 to 2.66 Å, and lies on a site of Ni, which in the perfect crystal has 6 neighbours at a mean 2.33 Å.", "nearest_atoms_Å": ["Ag 0.00 0.00 0.00", "Si -1.79 0.00 -1.61", "Si -1.01 -1.77 1.37", "Si -1.01 1.77 1.37", "Si 1.68 1.76 -0.57", "Si 1.68 -1.76 -0.57", "Si 0.95 0.00 2.39", "Ni 2.55 0.00 0.72", "Ni -2.56 0.00 0.73"]}, "Bader_charges_and_volumes_in_PBEsol": "Ag -0.54 e and 15.8 Å³; the perfect host's Ni -0.57 e and 12.2 Å³; the perfect host's Si +0.57 e and 11.4 Å³", "elastic_dipole_eV": {"PBEsol": [11.1, 10.7, 8.9, 0.0, -0.6, 0.0], "r²SCAN": [11.6, 11.0, 9.2, 0.0, -0.7, 0.0], "RPBE": [10.4, 10.0, 8.3, 0.0, -0.6, 0.0]}, "relaxation_volume_Å3": {"PBEsol": 8.8, "r²SCAN": 9.3, "RPBE": 9.7}, "slopes_of_the_formation_energy": {"meV_per_%_of_biaxial_strain": {"(0 0 1)": {"PBEsol": -121, "r²SCAN": -136, "RPBE": -121}}, "meV_per_%_of_strain_under_uniaxial_stress": {"[1 0 0]": {"PBEsol": -35, "r²SCAN": -39, "RPBE": -31}}}, "agreement_of_the_methods": "Each of the defect's volumes and slopes has 3 methods. Of the 3 that aren't close to zero, they agree on every sign, and their range is a median 11% of the largest size.", "series_in_PBEsol": {"hydrostatic_pressure": {"volume_change_%": [-1.5, 0.0, 1.5], "pressure_GPa": [2.82, 0.0, -2.63], "defect": {"change_in_formation_energy_meV": [152, 0, -147], "mean_distance_from_Ag_to_its_6_nearest_Si_Å": [2.472, 2.485, 2.497]}}, "biaxial_strain_on_(0 0 1)": {"strain_%": [-2.0, -1.0, 0.0, 1.0, 2.0], "stress_GPa": [-6.68, -3.2, 0.0, 2.91, 5.59], "volume_change_per_unit_strain": 0.92, "defect": {"change_in_formation_energy_meV": [246, 123, 0, -117, -224], "mean_distance_from_Ag_to_its_6_nearest_Si_Å": [2.468, 2.476, 2.485, 2.494, 2.504]}}, "uniaxial_stress_along_[1 0 0]": {"strain_%": [-1.0, 0.0, 1.0], "stress_GPa": [-1.74, 0.0, 1.46], "volume_change_per_unit_strain": 0.32, "defect": {"change_in_formation_energy_meV": [37, 0, -36], "mean_distance_from_Ag_to_its_6_nearest_Si_Å": [2.482, 2.485, 2.487]}}}, "run_times": ["PBEsol relaxation, in the DFT code (96 atoms): 17 s on 32 vCPUs (AMD EPYC).", "PBEsol relaxation and search for lower states of the perfect supercell, in the DFT code (96 atoms): 40 s on 32 vCPUs (AMD EPYC).", "PBEsol relaxation and search for lower states, in the DFT code (96 atoms): 176 s on 32 vCPUs (Intel Xeon).", "PBEsol relaxations and searches for lower states under strain of the perfect supercell, in the DFT code, 3 runs (96 atoms): 86 to 167 s each on 32 vCPUs (AMD EPYC).", "PBEsol relaxations and searches for lower states under strain, in the DFT code, 3 runs (96 atoms): 243 to 514 s each on 32 vCPUs (AMD EPYC, Intel Xeon).", "r²SCAN relaxation and search for lower states of the perfect supercell, in the DFT code (96 atoms): 93 s on 32 vCPUs (AMD EPYC).", "r²SCAN relaxation and search for lower states, in the DFT code (96 atoms): 386 s on 32 vCPUs (Intel Xeon).", "RPBE relaxation and search for lower states of the perfect supercell, in the DFT code (96 atoms): 44 s on 32 vCPUs (AMD EPYC).", "RPBE relaxation and search for lower states, in the DFT code (96 atoms): 296 s on 32 vCPUs (Intel Xeon)."]}